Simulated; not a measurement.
{"formula": "SrIn2As2", "space_group": "P6_3/mmc", "property": "band gap under pressure", "method": {"name": "r²SCAN+rVV10, from cells of slightly less and more volume with the shape and atoms relaxed, at 0 K", "program": "dft", "known_error": "In our tests of r²SCAN on nine mostly stiff crystals without moments, the gap's dE/d ln V was on average 1.0 eV from the measured one and its dE/dP 7 meV per GPa, though a soft crystal's error per GPa can be many times that."}, "caution": "The crystal's structure or ground state is in some doubt; see the notes after the results.", "structure": {"cell": {"a": 4.229, "c": 18.13}, "sites": [["Sr", "2a", 0, 0, 0], ["In", "4f", "1/3", "2/3", 0.1733], ["As", "4f", "1/3", "2/3", 0.6087]], "relaxed_in": "r²SCAN+rVV10", "starting_structure": "a calculated one from the Materials Project"}, "values": {"gap_slope_with_pressure_meV_per_GPa": null, "gap_slope_with_log_volume_eV": null, "least_direct_gap_slope_with_log_volume_eV": null, "hydrostatic_bulk_modulus_GPa": 52.5}, "ground_state": {"method": "r²SCAN+rVV10", "program": "dft", "energy_above_hull_meV_per_atom": 0, "band_gap_eV": 0.1, "magnetic_order": "none"}, "notes_on_the_results": {"notes": ["With 1% less and more volume (steps of 0.01 in ln V), and the shape and atoms relaxed, the pressure changes by +0.54 and −0.51 GPa, which is a bulk modulus of 52.5 GPa. Each 1% of volume changes a by 0.34% and c by 0.33%.", "The r²SCAN+rVV10 gap falls under 0.05 eV, which counts as none, when stretched, so no slope is given. From the squeezed cell to the stretched one, the conduction bands begin 0.151, 0.099 and 0.048 eV above the top of the valence bands.", "The remaining notes are on the crystal's structure and ground state.", "Learned potentials relaxed some other structures of this formula and put them higher, and DFT didn't calculate them, so one may still be lower.", "In r²SCAN+rVV10, a gap as narrow as this crystal's is often half the real one, or less."]}, "run_times": {"this_property": ["r²SCAN+rVV10 relaxation in a fixed cell, 5 runs (10 atoms, 432 k-points): from 8 s (2 steps) to 17 s (3 steps) on 16 vCPUs (AMD EPYC), summing to 60 s.", "r²SCAN+rVV10 single point with band energies, 2 runs (10 atoms): 8 s (243 k-points, bands at 96 k-points) and 11 s (128 k-points, bands at 66 k-points) on 16 vCPUs (AMD EPYC).", "Together these used 21 vCPU-minutes."]}}